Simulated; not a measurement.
{"formula": "Rh2GeSb", "space_group": "P2_1/m", "property": "plasma frequency and Fermi velocity", "method": {"name": "r²SCAN", "program": "The DFT code and BoltzTraP2 26.3.1", "known_error": "In our tests on 28 metals, its plasma frequencies missed the measured ones by 13% in the median and were mostly too high, most of all in the magnets Fe and FeSn, at 1.7 and 2.6 times the measured."}, "notes": ["BoltzTraP2 interpolated the bands from 428 irreducible k-points. The sums over the Fermi surface are at 300 K, without spin–orbit coupling. The plasma frequency is Drude's, unscreened. All electrons are taken to have one mean free path λ, which isn't calculated. Correlations that make electrons heavier are left out."], "structure": {"cell": {"a": 5.676, "b": 3.739, "c": 6.392, "beta": 90.17}, "sites": [["Rh", "2e", 0.0018, 0.25, 0.2198], ["Rh", "2e", 0.4957, 0.25, 0.3112], ["Ge", "2e", 0.8057, 0.25, 0.5803], ["Sb", "2e", 0.2992, 0.25, 0.9115]], "relaxed_in": "r²SCAN", "starting_structure": "a calculated one from the Open Quantum Materials Database"}, "values": {"plasma_frequency_eV": 3.66, "rms_fermi_velocity_1e5_m_per_s": 7.14, "resistivity_times_mean_free_path_1e-16_ohm_m2": 27.1, "lowest_plasma_frequency_eV": 2.51, "highest_plasma_frequency_eV": 4.93, "resistivity_times_mean_free_path_along_best_axis_1e-16_ohm_m2": 15.2, "resistivity_times_mean_free_path_along_worst_axis_1e-16_ohm_m2": 58.7}, "ground_state": {"method": "r²SCAN", "program": "dft", "energy_above_hull_meV_per_atom": 17, "magnetic_order": "none"}, "notes_on_the_results": {"notes": ["The plasma frequency is 4.93 eV along b, 3.10 at 6° from the normal to the ab plane and 2.51 at 6° from a, with a root mean square of 3.66. On their own k-mesh, these sums have 0.17 states per eV and atom at the Fermi level.", "The resistivity times λ is 15.2 × 10⁻¹⁶ Ω m² along b, 35.7 at 6° from the normal to the ab plane and 58.7 at 6° from a, with a harmonic mean of 27.1.", "The remaining notes are on the crystal's structure and ground state.", "The crystal lies 17 meV per atom above another structure of this formula, one built by analogy with a form of Rh₂GeP, in space group P2_1/c."]}, "run_times": {"this_property": ["r²SCAN single point with band energies, 3 runs (8 atoms, 320 k-points): from 9 s (bands at 154 k-points) to 12 s (bands at 320 k-points) on 16 vCPUs (AMD EPYC), summing to 30 s.", "BoltzTraP2, band interpolation and Boltzmann transport, 2 runs (8 atoms, 5 bands): 4 s (154 irreducible k-points) and 5 s (428 irreducible k-points) on 4 vCPUs (AMD EPYC).", "Together these used 8.6 vCPU-minutes."]}}